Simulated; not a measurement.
{"fragment": "HCl", "formula": "HCl", "covered_by": "F*, 12 in the cell, or 9.7 a nm²", "face": "tetragonal MoSi₂(112)", "about": "Part of a network of reactions for the thermal atomic layer deposition of MoSi2 on itself. The slab was cut from the crystal at rev-vdW-DF2's lattice (a = 3.215, c = 7.867 Å), and is 8.3 Å thick, with its lowest 57% of atoms held and Si outermost. In rev-vdW-DF2 it had the lowest surface energy of 19 endings of 9 low-index faces that aren't polar, each in its smallest cell, at chemical potentials midway between those of the film's equilibria with its two neighbouring solids. In rev-vdW-DF2's tests of this slab with Cl, CO and an adatom, a finer k-mesh than the energies' moved an energy of adsorption by up to 0.02 eV (1.8%), a wider cell (where the site was the same) by 0.03 eV (2.3%), and more held layers by 0.09 eV (7.4%), where the percentages are of those energies' mean size. Its outer atoms shift off their symmetric places, in patterns that lie within 0.02 eV a cell of one another. The film is taken to be this form of the crystal, though it may grow in another, or be amorphous.", "method": "Plane-wave PAW DFT in our DFT code. rev-vdW-DF2 made the structures and vibrations, from starts that learned potentials proposed, and r²SCAN+rVV10, optB88-vdW and RPBE are single points on those structures. optB88-vdW is close kin to rev-vdW-DF2, so their agreement shows little. RPBE has no dispersion, so it binds large fragments too weakly, to the slab and to each other. A star marks what is adsorbed. Energies are electronic, with no zero-point energy unless they say so. PET-MAD ran with D3 dispersion. The slab is Mo24Si60, with its lowest 48 atoms held, in a cell of 1.24 nm² by 25 Å, with a dipole correction. Its k-mesh is 2×2 shifted for structures and 3×3 for energies, which are extrapolated from a Gaussian smearing of 0.2 eV. Each energy had a search for lower electronic states. rev-vdW-DF2's also tested for a magnet, and the other methods have spin only where it found one. In a bond or a structure the slab's atoms are marked (s) and the layer's (l), and z is from the slab's highest atom under the layer alone. Atoms count as bonded within 1.22 times the sum of their covalent radii plus 0.1 Å, and hollows of different stacking aren't told apart. Wavenumbers are with the slab held still, so by the reduced mass the stretch of a bond to one of its atoms is too low, by up to about half where that atom is much the lighter. The layer is held still too, so the stretch of a heavy atom's bond to one of its light atoms can be several times too low. The layer's copies are spectators, and whatever the equation names is added to them. Every structure has that same count, which stay whole on the slab but are arranged anew, and its energy is taken against the layer alone, as its own search arranged it, which needn't be the lowest way. What is added can squeeze the spectators into the rest of a small cell, which can cost more than on a wide face at this coverage. Only a metal atom that is added, bare or in a complex, may bond to spectators, and not if one of its ligands is their like. Any other bond to one counts as another species, and so as another step. Whether such a layer would form, or last at a process's temperature, isn't tested here.", "the_layer_alone_in_rev-vdW-DF2": {"copies_by_their_bonds": {"F to 1 Si": 8, "F to 1 Mo and 1 Si": 3, "F to 2 Si": 1}, "it_rebuilds_the_face": "It moves atoms of the slab by up to about 1.6 Å."}, "known_errors": ["Against 9 binding energies of H, O and small molecules on Ru, Rh and Ir, derived from measurements, the mean absolute error was 0.33 eV (29% of the mean size) in rev-vdW-DF2, 0.49 (43%) in r²SCAN+rVV10, 0.33 (29%) in optB88-vdW and 0.29 (25%) in RPBE. In rev-vdW-DF2, all of them were too strong. RPBE's error is mostly that of NH₃ and two alkanes, which it binds too weakly or not at all. In rev-vdW-DF2, 7 differences between them of over 0.2 eV (0.61 on average) were 25% off, and 100% had the right sign. So rev-vdW-DF2 missed our pass mark (0.2 eV and 25%, with differences under 50% off and 85% right in sign). Trends between faces are barely tested. No measured case had a halogen, a precursor or a large ligand, or was on Mo or a compound.", "That check is of clean faces. Among spectators only two values were checked, water's binding among O on Ru and CO's barrier to burning among O on Rh (with 0.44 of a layer, against the measured 0.5), and the mean absolute error was 0.18 eV (20% of the mean size) in rev-vdW-DF2, 0.33 (37%) in r²SCAN+rVV10, 0.18 (21%) in optB88-vdW and 0.27 (30%) in RPBE. These are too few for a pass.", "A lower arrangement may exist. A fragment that is no step's reactant has seldom had such a start.", "Of 161 random states and tops on covered faces, a search twice as long from another seed found one lower by over 0.1 eV for 29 (18%), by 1.12 eV at most, and only a higher one for 25. It found one for 1 of the 2 that had none.", "In 14 random cases with no spin in the narrower cells, VASP's r²SCAN+rVV10 gave the saddles' heights over their two ends within 0.008 eV of this program's on average (1.0% of their mean size), and 0.04 eV at worst."], "search": "The learned potential PET-MAD relaxed 56 starts, and then 32 changes to the lowest. Some were set aside, as it broke up (3 starts); one of the slab's atoms left its site (2 starts). Another learned potential relaxed the lowest again. DFT relaxed 5 of the proposed structures.", "reaction": "HCl(g) → HCl*", "its_energy_eV": {"covered": {"rev-vdW-DF2": -0.3, "r²SCAN+rVV10": -0.34, "optB88-vdW": -0.36, "RPBE": 0.08, "range": "0.44 eV, 163% of their mean size (0.06 eV without RPBE)", "signs": "differ, but only by RPBE's"}, "clean": {"rev-vdW-DF2": -0.27, "r²SCAN+rVV10": -0.29, "optB88-vdW": -0.3, "RPBE": 0.01}}, "rise_from_the_clean_face_eV": {"rev-vdW-DF2": -0.03, "r²SCAN+rVV10": -0.05, "optB88-vdW": -0.05, "RPBE": 0.07, "range": "0.12 eV, of values near zero (0.02 eV without RPBE)", "signs": "differ, but only by RPBE's"}, "in_rev-vdW-DF2": {"bonded": "no bond to the slab", "bonded_on_the_clean_face": "no bond to the slab", "bonds_to_the_slab_Å": "none, and the nearest contact is 3.32 Å", "own_bonds_Å": {"Cl1–H2": 1.3}, "bader_charge_e": 0.04, "bader_charges_e": {"Cl1": -0.26, "H2": 0.3}, "work_function_eV": {"the_layer_alone": 6.27, "with_it": 6.17}, "wavenumbers_cm-1": "49 62 68 229 330 2788", "to_the_nearest_spectators_Å": ["H2–F(l) 2.34", "Cl1–F(l) 3.20", "Cl1–F(l) 3.26"], "structure_Å": "Cl1 0.00 0.00 1.70; H2 0.19 -1.28 1.62; F(l) 0.08 -3.43 0.69; F(l) -0.13 3.05 0.73; F(l) -2.21 -1.69 -0.01"}, "notes_on_the_results": {"doubts": ["HCl*, with the layer, moves an atom of the slab by about 1.59 Å, so it doesn't simply lie on the face as that was cut."]}, "run_times": ["a search for a fragment's layers with the learned potential PET-MAD (113 atoms): 2,383 s on 16 vCPUs (AMD EPYC).", "anneals by molecular dynamics, and relaxations with a learned potential, and not DFT (96 atoms): 78 s on one shared H100.", "relaxations with a learned potential, and not DFT, 2 runs (96 to 98 atoms): 2 s each on one shared H100.", "rev-vdW-DF2 relaxation of a slab in our DFT code, 9 runs (96 to 98 atoms): 76 to 476 s each on 16 vCPUs (AMD EPYC, Intel Xeon).", "rev-vdW-DF2 single point on a slab in our DFT code, with a search for lower electronic states, 3 runs (96 to 98 atoms): 21 to 219 s each on 16 vCPUs (AMD EPYC).", "a search for a fragment's poses with the learned potential PET-MAD (86 atoms): 168 s on 16 vCPUs (AMD EPYC).", "a search for a fragment's poses among spectators with the learned potential PET-MAD (98 atoms): 359 s on 16 vCPUs (AMD EPYC).", "r²SCAN+rVV10 single point on a slab in our DFT code, with a search for lower electronic states, 2 runs (96 to 98 atoms): 116 to 132 s each on 16 vCPUs (AMD EPYC).", "optB88-vdW single point on a slab in our DFT code, with a search for lower electronic states, 2 runs (96 to 98 atoms): 35 to 51 s each on 16 vCPUs (AMD EPYC).", "RPBE single point on a slab in our DFT code, with a search for lower electronic states, 2 runs (96 to 98 atoms): 26 to 40 s each on 16 vCPUs (AMD EPYC).", "rev-vdW-DF2 force constants of an adsorbate by finite differences in our DFT code (98 atoms): 221 s on 16 vCPUs (Intel Xeon)."]}